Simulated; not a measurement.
{"formula": "ScMnCu4Al2", "space_group": "P4/mmm", "property": "electric field gradients and quadrupole couplings", "method": {"name": "r²SCAN", "program": "dft", "known_error": "In our tests on 74 crystals, none a known magnet or with a U, 83 quadrupole couplings lay typically 10% from the measured ones, but small ones can be far off, and in four salts with nearly degenerate d orbitals Fe's Mössbauer splittings were mostly 1.6 to 3 times too large."}, "notes": ["The gradients are for atoms at rest. Vzz is the tensor's principal value of largest size. A coupling is the size of eQVzz/h, for the isotope's tabulated quadrupole moment Q (Stone, IAEA, INDC(NDS)-0833, 2021). A site's number counts its element's sites in the structure's order.", "At Sc, Mn, Al1 and Al2, a coarser mesh of k-points may change the gradient by up to a quarter, or by 0.04 × 10²¹ V/m² where it is small.", "The gradients are those of the magnetic state, whose order, uneven filling of the orbitals or slight distortion can give a site a gradient or an asymmetry that the structure's symmetry forbids. Where it makes a site's atoms differ, the largest is given. An NQR line leaves out the hyperfine field of that order, which would split it.", "The remaining notes are on the crystal's structure and ground state.", "r²SCAN can give a metal moments that are too large, or that the real one lacks, and can choose the wrong order."], "values": {"sites": {"Sc": {"Vzz_1e21_V_per_m2": -0.85, "asymmetry": 0.0, "isotope": "45Sc", "quadrupole_coupling_size_MHz": 4.53, "highest_NQR_line_MHz": 0.97}, "Mn": {"Vzz_1e21_V_per_m2": 1.16, "asymmetry": 0.0, "isotope": "55Mn", "quadrupole_coupling_size_MHz": 9.22, "highest_NQR_line_MHz": 2.77}, "Cu": {"Vzz_1e21_V_per_m2": 0.48, "asymmetry": 0.11, "Vzz_axis": "at right angles to c", "isotope": "63Cu", "quadrupole_coupling_size_MHz": 2.56, "highest_NQR_line_MHz": 1.28}, "Al1": {"Vzz_1e21_V_per_m2": -1.52, "asymmetry": 0.0, "isotope": "27Al", "quadrupole_coupling_size_MHz": 5.39, "highest_NQR_line_MHz": 1.62}, "Al2": {"Vzz_1e21_V_per_m2": 1.04, "asymmetry": 0.0, "isotope": "27Al", "quadrupole_coupling_size_MHz": 3.7, "highest_NQR_line_MHz": 1.11}}}, "structure": {"cell": {"a": 4.28, "c": 6.038}, "sites": [["Sc", "1a", 0, 0, 0], ["Mn", "1d", 0.5, 0.5, 0.5], ["Cu", "4i", 0, 0.5, 0.2635], ["Al", "1b", 0, 0, 0.5], ["Al", "1c", 0.5, 0.5, 0]], "relaxed_in": "r²SCAN", "starting_structure": "a calculated one from the Open Quantum Materials Database"}, "ground_state": {"method": "r²SCAN", "program": "dft", "energy_above_hull_meV_per_atom": 41, "magnetic_order": "ferromagnetic"}, "notes_on_the_results": {"notes": ["Among the atoms of Cu, Vzz lies along 2 different directions.", "By Löwdin's projections, Cu's d orbitals hold 9.72 electrons, and dxy + dx²−y² − (dxz + dyz)/2 − dz² is 0.00, with z along the axis of Vzz. These counts move charge from anions to cations, so they compare only between sites with like neighbours, and to about 0.03 electron. A positive imbalance makes Vzz more positive, but uneven p orbitals, which aren't counted, often outweigh it."]}, "run_times": {"this_property": ["r²SCAN single point with electric field gradients, 2 runs (8 atoms, spin-polarised): 27 s (1,694 k-points) and 49 s (3,528 k-points) on 16 vCPUs (AMD EPYC).", "r²SCAN single point (8 atoms, 784 k-points, spin-polarised): 71 s on 4 vCPUs (AMD EPYC).", "Together these used 25 vCPU-minutes."]}}